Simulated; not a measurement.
{"guest": "Ru", "face": "TiSi(210)", "about": "Ru in place of Si, from the face inwards. That bears on whether it gathers at the face of a growing film of TiSi, or is buried in it. The face was cut from the crystal with a = 6.52, b = 3.63, c = 4.99 Å, with Si and Ti outermost.", "method": "Plane-wave PAW DFT in VASP 6.6.1, with its usual datasets at 450 eV. rev-vdW-DF2 made the structures, from the proposals of the learned potential PET-MAD. RPBE, BEEF-vdW and r²SCAN+rVV10 are single points on those, with all lengths scaled to each one's own lattice. The face is an ideal one, in a small cell with no other defect, and energies are electronic unless they say otherwise. The slab is Ti40Si40, 10.6 Å thick with its lowest 24 atoms held, in a cell of 0.97 nm² by 24 Å. Its k-mesh is 2×2 shifted for structures and 3×4 shifted for energies, which are extrapolated from a Gaussian smearing of 0.2 eV, and have a dipole correction. The slab's runs have no spin, and each state was tested for a magnet from one start in rev-vdW-DF2. Against rev-vdW-DF2's, lengths are +1.0% in RPBE, +0.1% in BEEF-vdW, -0.2% in r²SCAN+rVV10. The guest is counted from solid Ru, and the atom that it replaces from solid Si, which needn't be in equilibrium with this compound.", "search": "One Si atom was replaced in each of 4 of its planes. At each site, PET-MAD relaxed 32 starts up to 1.5 Å off the site, and DFT the lowest one or two that stayed within 2.4 Å of it and left the other atoms on theirs. Any structure in which whole planes of the film had slid was set aside, even if lower, since these values are for the unfaulted film. The guest may be lower between the atoms, on top of the face, or where a neighbour has filled the site, none of which is sought here, and nor is any barrier.", "known_errors": ["Our check against measurements, mostly quoted ones, had only lone atoms in pure metals, with no halogen and only two on a lattice site. It added the interstitials' zero-point energies. For the deepest H's energy against the enthalpy of solution in the bulk, in 14 cases (H), rev-vdW-DF2 was off by a mean 0.11 eV (24% of their mean size), and by 21% in the changes between them, which met our mark. The first figure is 42% in RPBE, 52% in BEEF-vdW and 23% in r²SCAN+rVV10. For the face's state against the deepest, beside the enthalpy of segregation, in 15 cases (C, S, Si and H), rev-vdW-DF2 was off by a mean 0.29 eV (23% of their mean size), and by 56% in the changes between them, which missed our mark. The first figure is 25% in RPBE, 25% in BEEF-vdW and 30% in r²SCAN+rVV10. Those on a lattice site were off by 0.70 eV (50%) and 0.75 eV (79%), against measurements that we had marked beforehand as weak.", "In random samples, the differences between a case's states and tops moved by a mean 0.01 eV (1% of their mean size) and at most 0.10 eV, in 174 cases, with two more k-points each way in rev-vdW-DF2. Lone atoms' formation energies then moved by a mean 0.01 eV (1% of their mean size) and at most 0.14 eV, in 171 cases. The Bader charges' grid wasn't tested.", "Our DFT code, a second code with its own datasets, differed on the energies between states and tops by a mean 0.02 eV (1% of their mean size) and at most 0.14 eV, in 122 cases, and in r²SCAN+rVV10 by a mean 0.02 eV (1% of their mean size) and at most 0.15 eV, in 122 cases. It didn't repeat the formation energies.", "On lattice sites, a larger slab moved those differences in rev-vdW-DF2 by a mean 0.11 eV (13% of their mean size) and at most 0.53 eV, in 18 cases, and the formation energies by a mean 0.09 eV (5% of their mean size) and at most 0.59 eV, in 20 cases.", "Between the atoms, a larger slab moved those differences in rev-vdW-DF2 by a mean 0.08 eV (4% of their mean size) and at most 0.37 eV, in 9 cases, and the formation energies by a mean 0.05 eV (4% of their mean size) and at most 0.20 eV, in 9 cases.", "With three times the starts, on the same potential, 1 of 119 states and 1 of 15 tops were new or over 0.05 eV lower."], "sites": [{"site_under_the_outermost_atoms_Å": 0.0, "the_guest_lies": "in the site", "formation_energy_eV": {"rev-vdW-DF2": 1.66, "RPBE": 1.57, "BEEF-vdW": 1.54, "r²SCAN+rVV10": 1.86, "range": "0.32 eV, 19% of their mean size", "signs": "agree"}, "energy_over_that_at_5.0_Å_eV": {"rev-vdW-DF2": 0.14, "RPBE": 0.15, "BEEF-vdW": -0.02, "r²SCAN+rVV10": 0.29, "range": "0.31 eV, 207% of their mean size", "signs": "too near zero to tell"}, "in_rev-vdW-DF2": {"move_off_the_site_Å": 0.15, "height_over_the_clean_face's_outermost_atoms_Å": 0.14, "nearest_neighbours_Å": {"Ti": [2.41, 2.5, 2.59, 2.69, 2.87], "Si": [2.5]}, "bader_charge_e": -1.23, "largest_move_of_a_film_atom_Å": 0.18, "it_and_its_neighbours_Å": "Ru 0.00 0.00 0.14; Ti -2.15 -0.90 -0.45; Ti 0.56 -2.23 -0.82; Si 0.91 2.16 -0.71; Ti 2.52 0.12 -0.44; Ti 0.05 0.18 -2.55; Ti -1.66 2.12 -0.85"}}, {"site_under_the_outermost_atoms_Å": 0.7, "the_guest_lies": "in the site", "formation_energy_eV": {"rev-vdW-DF2": 1.29, "RPBE": 1.24, "BEEF-vdW": 1.3, "r²SCAN+rVV10": 1.43, "range": "0.19 eV, 14% of their mean size", "signs": "agree"}, "energy_over_that_at_5.0_Å_eV": {"rev-vdW-DF2": -0.23, "RPBE": -0.18, "BEEF-vdW": -0.26, "r²SCAN+rVV10": -0.15, "range": "0.11 eV, 54% of their mean size", "signs": "agree"}, "in_rev-vdW-DF2": {"move_off_the_site_Å": 0.04, "height_over_the_clean_face's_outermost_atoms_Å": -0.7, "nearest_neighbours_Å": {"Ti": [2.39, 2.5, 2.55, 2.59, 2.74, 2.91], "Si": [2.47, 2.49]}, "bader_charge_e": -1.41, "largest_move_of_a_film_atom_Å": 0.12, "it_and_its_neighbours_Å": "Ru 0.00 0.00 -0.70; Ti 1.52 -1.82 -0.41; Si -2.30 0.43 0.06; Si 0.19 1.62 -2.58; Ti 2.22 1.15 -0.83; Ti -1.55 -2.02 -0.81; Ti -0.71 2.47 -0.42; Ti 0.85 -0.89 -3.16; Ti -2.11 0.44 -2.66"}}, {"site_under_the_outermost_atoms_Å": 3.4, "the_guest_lies": "in the site", "formation_energy_eV": {"rev-vdW-DF2": 1.39, "RPBE": 1.29, "BEEF-vdW": 1.45, "r²SCAN+rVV10": 1.43, "range": "0.16 eV, 12% of their mean size", "signs": "agree"}, "energy_over_that_at_5.0_Å_eV": {"rev-vdW-DF2": -0.14, "RPBE": -0.12, "BEEF-vdW": -0.11, "r²SCAN+rVV10": -0.14, "range": "0.03 eV, 24% of their mean size", "signs": "agree"}, "in_rev-vdW-DF2": {"move_off_the_site_Å": 0.14, "height_over_the_clean_face's_outermost_atoms_Å": -3.37, "nearest_neighbours_Å": {"Si": [2.43, 2.46], "Ti": [2.47, 2.47, 2.54, 2.55, 2.61, 2.81, 2.87]}, "bader_charge_e": -1.58, "largest_move_of_a_film_atom_Å": 0.11, "it_and_its_neighbours_Å": "Ru 0.00 0.00 -3.37; Si -0.82 -2.14 -2.56; Si 1.63 -0.93 -4.95; Ti 0.06 -0.19 -0.91; Ti -0.49 2.32 -2.68; Ti 0.00 1.12 -5.65; Ti -2.52 -0.14 -3.07; Ti 2.41 0.98 -3.15; Ti -0.67 -2.07 -5.14; Ti 1.78 -2.14 -2.66"}}, {"site_under_the_outermost_atoms_Å": 5.0, "the_guest_lies": "in the site", "formation_energy_eV": {"rev-vdW-DF2": 1.52, "RPBE": 1.42, "BEEF-vdW": 1.56, "r²SCAN+rVV10": 1.57, "range": "0.15 eV, 10% of their mean size", "signs": "agree"}, "in_rev-vdW-DF2": {"move_off_the_site_Å": 0.26, "height_over_the_clean_face's_outermost_atoms_Å": -4.78, "nearest_neighbours_Å": {"Si": [2.44, 2.45], "Ti": [2.48, 2.5, 2.52, 2.68, 2.69, 2.7, 2.89]}, "bader_charge_e": -1.49, "largest_move_of_a_film_atom_Å": 0.2, "it_and_its_neighbours_Å": "Ru 0.00 0.00 -4.78; Si 2.14 -0.68 -5.74; Si -0.28 -1.95 -3.31; Ti -1.65 1.66 -5.60; Ti 1.54 1.92 -5.23; Ti -1.05 0.55 -2.55; Ti -2.27 -1.39 -5.11; Ti 1.97 -0.73 -3.10; Ti 0.07 -0.21 -7.47; Ti 0.58 -2.72 -5.59"}}], "run_times": ["rev-vdW-DF2 single points on a crystal at several volumes in VASP, 3 runs (2 to 8 atoms): 370 to 549 s each on 16 vCPUs (AMD EPYC, Intel Xeon).", "RPBE single points on a crystal at several volumes in VASP, 3 runs (2 to 8 atoms): 23 to 211 s each on 16 vCPUs (AMD EPYC, Intel Xeon).", "BEEF-vdW single points on a crystal at several volumes in VASP, 3 runs (2 to 8 atoms): 384 to 566 s each on 16 vCPUs (AMD EPYC, Intel Xeon).", "r²SCAN+rVV10 single points on a crystal at several volumes in VASP, 3 runs (2 to 8 atoms): 132 to 863 s each on 16 vCPUs (AMD EPYC).", "a search with the learned potential PET-MAD, 5 runs (80 atoms): 58 to 83 s each on 16 vCPUs (AMD EPYC).", "rev-vdW-DF2 relaxation of a slab in VASP, with the learned potential PET-MAD choosing the steps, 6 runs (80 atoms): 739 to 1,782 s each on 16 vCPUs (AMD EPYC, Intel Xeon).", "rev-vdW-DF2 single point on a slab in VASP, with Bader's charges by critic2, 5 runs (80 atoms): 1,080 to 4,116 s each on 16 vCPUs (AMD EPYC, Intel Xeon).", "RPBE, BEEF-vdW and r²SCAN+rVV10 single points on a slab in VASP, 5 runs (80 atoms): 4,755 to 9,585 s each on 16 vCPUs (AMD EPYC, Intel Xeon).", "rev-vdW-DF2 test for spin in VASP, 5 runs (80 atoms): 1,394 to 9,324 s each on 16 vCPUs (AMD EPYC, Intel Xeon)."]}